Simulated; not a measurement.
{"formula": "LaUTiO6", "space_group": "P-31c", "property": "magnetic ground state among collinear orders", "method": {"name": "r²SCAN+U (U = 1 eV on uranium and 1.4 eV on Ti)", "program": "dft", "known_error": "On oxides and halides of Ce and uranium we have tested it on only two measured magnets, which are too few to give its error."}, "notes": ["The moments are spins alone, and a site's is that within a sphere whose radius is about 0.4 of its atom's shortest bond.", "The values with spin–orbit coupling rest on a further run, with no atom moved and the spins started along c. All the others leave it out. A small change in an actinide's spin doesn't show that the coupling matters little.", "The moments on uranium are the spins alone, without the orbital moment, which opposes the spin and is usually as large or larger. The real moments on uranium, and their order, may be quite different, or they may vanish.", "In our tests on UO₂, CeO₂ and CeF₃, the gap in r²SCAN+U was about 1 to 3 eV too narrow (against the measured gaps in Chen and Kaltsoyannis, J. Phys. Chem. C 126, 11426, 2022; Lukens et al., Chemical Science, 2023; and Itoh et al., Journal of Luminescence, 2009).", "With spin–orbit coupling a gap in r²SCAN+U is usually too narrow, so it needn't be nearer the real one than the gap without."], "caution": "Some of these results are doubtful; see the notes after them.", "values": {"magnetic_order": "ferromagnetic", "kind_of_order_is_decided_in_this_method": false, "net_moment_μB_per_formula_unit": 1.0, "magnetisation_T": 0.088, "site_moments_μB": {"U": 0.9}, "with_spin_orbit": {"sizes_of_spin_moments_μB": {"U": 0.83}, "net_spin_moment_μB_per_formula_unit": 0.93}, "without_it_on_the_same_k_points": {"sizes_of_spin_moments_μB": {"U": 0.9}, "net_spin_moment_μB_per_formula_unit": 1.0}, "list_of_orders": [{"order": "parallel spins", "energy_meV_per_magnetic_atom": 0}, {"order": "spins opposed in none of the U–U pairs at 5.49 Å and half at 5.96 Å", "energy_meV_per_magnetic_atom": 0.0}, {"order": "spins opposed in none of the U–U pairs at 5.49 Å and all at 5.96 Å", "energy_meV_per_magnetic_atom": 0.1}, {"order": "spins opposed in 2/3 of the U–U pairs at 5.49 Å and half at 5.96 Å", "energy_meV_per_magnetic_atom": 0.3}]}, "structure": {"cell": {"a": 5.494, "c": 10.098}, "sites": [["La", "2b", 0, 0, 0], ["U", "2c", "1/3", "2/3", 0.25], ["Ti", "2d", "2/3", "1/3", 0.25], ["O", "12i", 0.023, 0.3753, 0.6427]], "relaxed_in": "r²SCAN+U (U = 1 eV on uranium and 1.4 eV on Ti)", "starting_structure": "a calculated one from the Alexandria database"}, "ground_state": {"method": "r²SCAN+U", "program": "dft", "energy_above_hull_meV_per_atom": 59}, "notes_on_the_results": {"notes": ["By their coarse meshes of k-points, the list's energies can be several meV off.", "The lowest orders that were compared lie within 1 meV per magnetic atom of each other, so in this method the crystal would order only below about 10 K, if at all, unless other pairs of spins couple more strongly.", "The magnetic order is undecided, since the lowest states are too close to rank with confidence. One of them has opposed spins and no net moment, and the values are for another.", "This is the lowest state found from seven collinear starts. The list's distances and energies, per U, are from rougher runs with fewer k-points, on the structure relaxed from parallel spins. The list leaves out further states, from +0.3 up.", "The electrons with a U may settle in several states, and this is the lowest that a search found in this cell."]}}